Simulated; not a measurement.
{"series": "added O, on bare Ru(0001)", "what_changes": "the coverage", "about": "These values are gathered from the members' own records, and the series may have further members that aren't given here. A pair of members is compared in the methods that have both. The methods disagree on it if two put it in opposite orders, each by more than any stated margin, and it's otherwise too close to tell if one is within that margin. Signs are counted likewise. A percentage is null where the mean size is within the margin. Agreement between methods doesn't show that they're right.", "quantities": [{"quantity": "the mean energy of 1/2 O₂(g) → O(surface), in eV", "methods_and_checks": ["r²SCAN+rVV10, on the lowest structures that a search on learned potentials and DFT's relaxations found. A mean or a change counts from the starting surface. RPBE and rev-vdW-DF2 are single points on the r²SCAN+rVV10 structures and lattice, and of those only rev-vdW-DF2 has dispersion. The cell keeps the untreated lattice, so a modified layer can be strained. Energies have no zero-point, thermal or spin–orbit terms, and none is a barrier. Against measurements, r²SCAN+rVV10 overbound atoms on metals by a mean 12% of their bonds (28% for halogens), where RPBE erred by 5%, and its shifts of levels were off by 38%. Both missed our marks."], "members": [{"member": "1.3 per nm², or 1/12 for each (1×1) cell of the unreconstructed face", "note": "The added atoms lie on the surface, and break none of its back bonds.", "r²SCAN+rVV10": -3.27, "RPBE": -2.59, "rev-vdW-DF2": -3.12}, {"member": "4.0 per nm², or 1/4 for each (1×1) cell of the unreconstructed face", "note": "The added atoms lie on the surface, and break none of its back bonds.", "r²SCAN+rVV10": -3.28, "RPBE": -2.61, "rev-vdW-DF2": -3.14}, {"member": "5.3 per nm², or 1/3 for each (1×1) cell of the unreconstructed face", "note": "The added atoms lie on the surface, and break none of its back bonds.", "r²SCAN+rVV10": -3.1, "RPBE": -2.45, "rev-vdW-DF2": -2.97}, {"member": "7.9 per nm², or 1/2 for each (1×1) cell of the unreconstructed face", "note": "The added atoms lie on the surface, and break none of its back bonds.", "r²SCAN+rVV10": -2.92, "RPBE": -2.28, "rev-vdW-DF2": -2.81}, {"member": "11.9 per nm², or 3/4 for each (1×1) cell of the unreconstructed face", "note": "The added atoms lie on the surface, and break none of its back bonds.", "r²SCAN+rVV10": -2.69, "RPBE": -2.04, "rev-vdW-DF2": -2.57}, {"member": "15.9 per nm², or 1 for each (1×1) cell of the unreconstructed face", "note": "The added atoms lie on the surface, and break none of its back bonds.", "r²SCAN+rVV10": -2.45, "RPBE": -1.77, "rev-vdW-DF2": -2.32}, {"member": "23.8 per nm², or 3/2 for each (1×1) cell of the unreconstructed face", "note": "Back bonds broken in the cell: 30. Added atoms that lie beneath a neighbour: 9. Atoms other than H, N, O, S and halogens that lie over 1.2 Å from the starting places that they best match: 12 Ru (up to 3.0 Å; 3 lifted by over 1.5 Å, and at most 2.8). With so many moved, another matching of the atoms could give far fewer broken and new bonds. New bonds among the surface's own atoms: 9 Ru–Ru. All the atoms left in one of its planes have slid sideways, and so changed their partners. Its own record lists a doubt.", "r²SCAN+rVV10": -1.83, "RPBE": -1.26, "rev-vdW-DF2": -1.74}], "agreement": {"margin": 0.03, "all methods": {"on_each_member's_sign": {"agree": 7, "disagree": 0}, "on_each_pair's_order": {"agree": 20, "disagree": 0, "too_close_to_tell": 1}}, "RPBE against r²SCAN+rVV10": {"on_each_member's_sign": {"agree": 7, "disagree": 0}, "on_each_pair's_order": {"agree": 20, "disagree": 0, "too_close_to_tell": 1}, "mean_difference": 0.649, "mean_absolute_difference_as_percent_of_the_mean_size": 23.2, "mean_absolute_difference_in_changes_between_members_as_percent_of_their_mean_size": 6.7}, "rev-vdW-DF2 against r²SCAN+rVV10": {"on_each_member's_sign": {"agree": 7, "disagree": 0}, "on_each_pair's_order": {"agree": 20, "disagree": 0, "too_close_to_tell": 1}, "mean_difference": 0.124, "mean_absolute_difference_as_percent_of_the_mean_size": 4.5, "mean_absolute_difference_in_changes_between_members_as_percent_of_their_mean_size": 3.9}}}, {"quantity": "the change of the work function, in eV", "methods_and_checks": [{"for": ["1.3 per nm², or 1/12 for each (1×1) cell of the unreconstructed face", "4.0 per nm², or 1/4 for each (1×1) cell of the unreconstructed face", "5.3 per nm², or 1/3 for each (1×1) cell of the unreconstructed face", "7.9 per nm², or 1/2 for each (1×1) cell of the unreconstructed face", "11.9 per nm², or 3/4 for each (1×1) cell of the unreconstructed face", "15.9 per nm², or 1 for each (1×1) cell of the unreconstructed face"], "about": "r²SCAN+rVV10, on the lowest structures that a search on learned potentials and DFT's relaxations found. A mean or a change counts from the starting surface. RPBE and rev-vdW-DF2 are single points on the r²SCAN+rVV10 structures and lattice, and of those only rev-vdW-DF2 has dispersion. The cell keeps the untreated lattice, so a modified layer can be strained. Energies have no zero-point, thermal or spin–orbit terms, and none is a barrier. Against measurements, r²SCAN+rVV10 overbound atoms on metals by a mean 12% of their bonds (28% for halogens), where RPBE erred by 5%, and its shifts of levels were off by 38%. Both missed our marks."}, {"for": ["23.8 per nm², or 3/2 for each (1×1) cell of the unreconstructed face"], "about": "r²SCAN+rVV10, on the lowest structures that a search on learned potentials and DFT's relaxations found. A mean or a change counts from the starting surface. RPBE and rev-vdW-DF2 are single points on the r²SCAN+rVV10 structures and lattice, and of those only rev-vdW-DF2 has dispersion. The cell keeps the untreated lattice, so a modified layer can be strained. Energies have no zero-point, thermal or spin–orbit terms, and none is a barrier. Against measurements, r²SCAN+rVV10 overbound atoms on metals by a mean 12% of their bonds (28% for halogens), where RPBE erred by 5%, and its shifts of levels were off by 38%. Both missed our marks. A rebuilt layer's shift of levels depends on the structure that its search ended in, which all the methods share. In 76 such layers a second search moved it by a mean 22% (0.24 eV) in r²SCAN+rVV10, and by up to 2 eV, with a change of sign. It moved 78 plain overlayers' shifts by a mean 4%, and seven of those by 0.05 to 0.5 eV."}], "members": [{"member": "1.3 per nm², or 1/12 for each (1×1) cell of the unreconstructed face", "r²SCAN+rVV10": 0.08, "RPBE": 0.07, "rev-vdW-DF2": 0.07}, {"member": "4.0 per nm², or 1/4 for each (1×1) cell of the unreconstructed face", "r²SCAN+rVV10": 0.2, "RPBE": 0.19, "rev-vdW-DF2": 0.19}, {"member": "5.3 per nm², or 1/3 for each (1×1) cell of the unreconstructed face", "r²SCAN+rVV10": 0.44, "RPBE": 0.41, "rev-vdW-DF2": 0.4}, {"member": "7.9 per nm², or 1/2 for each (1×1) cell of the unreconstructed face", "r²SCAN+rVV10": 0.81, "RPBE": 0.75, "rev-vdW-DF2": 0.74}, {"member": "11.9 per nm², or 3/4 for each (1×1) cell of the unreconstructed face", "r²SCAN+rVV10": 1.29, "RPBE": 1.15, "rev-vdW-DF2": 1.14}, {"member": "15.9 per nm², or 1 for each (1×1) cell of the unreconstructed face", "r²SCAN+rVV10": 1.43, "RPBE": 1.24, "rev-vdW-DF2": 1.24}, {"member": "23.8 per nm², or 3/2 for each (1×1) cell of the unreconstructed face", "note": "Its own record lists a doubt.", "r²SCAN+rVV10": 1.17, "RPBE": 1.1, "rev-vdW-DF2": 1.05}], "agreement": {"margin": 0.03, "all methods": {"on_each_member's_sign": {"agree": 7, "disagree": 0}, "on_each_pair's_order": {"agree": 21, "disagree": 0}}, "RPBE against r²SCAN+rVV10": {"on_each_member's_sign": {"agree": 7, "disagree": 0}, "on_each_pair's_order": {"agree": 21, "disagree": 0}, "mean_difference": -0.0729, "mean_absolute_difference_as_percent_of_the_mean_size": 9.4, "mean_absolute_difference_in_changes_between_members_as_percent_of_their_mean_size": 12.1}, "rev-vdW-DF2 against r²SCAN+rVV10": {"on_each_member's_sign": {"agree": 7, "disagree": 0}, "on_each_pair's_order": {"agree": 21, "disagree": 0}, "mean_difference": -0.0843, "mean_absolute_difference_as_percent_of_the_mean_size": 10.9, "mean_absolute_difference_in_changes_between_members_as_percent_of_their_mean_size": 12.9}}}, {"quantity": "the energy to take off Ru(g), in eV", "methods_and_checks": ["r²SCAN+rVV10. Each value is one local removal from the lowest structure that a search found, with ligands from within 5 Å. What stays behind was only relaxed, so a value is an upper bound, and can jump by several eV between members with the atom that was within reach and how well its hole heals. All the methods share those structures, so their agreement doesn't make such a jump a trend in etching. None has been checked against a measurement. RPBE and rev-vdW-DF2 are single points on the r²SCAN+rVV10 structures and lattice, and of those only rev-vdW-DF2 has dispersion. The cell keeps the untreated lattice, so a modified layer can be strained. Energies have no zero-point, thermal or spin–orbit terms, and none is a barrier."], "members": [{"member": "1.3 per nm², or 1/12 for each (1×1) cell of the unreconstructed face", "note": "Bonds cut: 9 Ru–Ru and 1 Ru–O. With the rest in its lowest known form it would be 8.13 eV in r²SCAN+rVV10.", "r²SCAN+rVV10": 8.47, "RPBE": 7.4, "rev-vdW-DF2": 8.81}, {"member": "4.0 per nm², or 1/4 for each (1×1) cell of the unreconstructed face", "note": "Bonds cut: 9 Ru–Ru and 1 Ru–O.", "r²SCAN+rVV10": 8.79, "RPBE": 7.64, "rev-vdW-DF2": 9.08}, {"member": "5.3 per nm², or 1/3 for each (1×1) cell of the unreconstructed face", "note": "Bonds cut: 9 Ru–Ru and 1 Ru–O.", "r²SCAN+rVV10": 8.1, "RPBE": 6.98, "rev-vdW-DF2": 8.46}, {"member": "7.9 per nm², or 1/2 for each (1×1) cell of the unreconstructed face", "note": "Bonds cut: 9 Ru–Ru and 1 Ru–O.", "r²SCAN+rVV10": 8.05, "RPBE": 6.93, "rev-vdW-DF2": 8.42}, {"member": "11.9 per nm², or 3/4 for each (1×1) cell of the unreconstructed face", "note": "Bonds cut: 9 Ru–Ru and 2 Ru–O.", "r²SCAN+rVV10": 8.48, "RPBE": 7.25, "rev-vdW-DF2": 8.76}, {"member": "15.9 per nm², or 1 for each (1×1) cell of the unreconstructed face", "note": "Bonds cut: 9 Ru–Ru and 3 Ru–O.", "r²SCAN+rVV10": 8.68, "RPBE": 7.25, "rev-vdW-DF2": 8.79}], "agreement": {"margin": 0.03, "all methods": {"on_each_member's_sign": {"agree": 6, "disagree": 0}, "on_each_pair's_order": {"agree": 12, "disagree": 1, "too_close_to_tell": 2}}, "RPBE against r²SCAN+rVV10": {"on_each_member's_sign": {"agree": 6, "disagree": 0}, "on_each_pair's_order": {"agree": 12, "disagree": 1, "too_close_to_tell": 2}, "mean_difference": -1.19, "mean_absolute_difference_as_percent_of_the_mean_size": 14.1, "mean_absolute_difference_in_changes_between_members_as_percent_of_their_mean_size": 39.6}, "rev-vdW-DF2 against r²SCAN+rVV10": {"on_each_member's_sign": {"agree": 6, "disagree": 0}, "on_each_pair's_order": {"agree": 12, "disagree": 0, "too_close_to_tell": 3}, "mean_difference": 0.292, "mean_absolute_difference_as_percent_of_the_mean_size": 3.5, "mean_absolute_difference_in_changes_between_members_as_percent_of_their_mean_size": 29.2}}}, {"quantity": "the energy to take off RuO₃(g), in eV", "methods_and_checks": ["r²SCAN+rVV10. Each value is one local removal from the lowest structure that a search found, with ligands from within 5 Å. What stays behind was only relaxed, so a value is an upper bound, and can jump by several eV between members with the atom that was within reach and how well its hole heals. All the methods share those structures, so their agreement doesn't make such a jump a trend in etching. None has been checked against a measurement. RPBE and rev-vdW-DF2 are single points on the r²SCAN+rVV10 structures and lattice, and of those only rev-vdW-DF2 has dispersion. The cell keeps the untreated lattice, so a modified layer can be strained. Energies have no zero-point, thermal or spin–orbit terms, and none is a barrier."], "members": [{"member": "4.0 per nm², or 1/4 for each (1×1) cell of the unreconstructed face", "note": "Bonds cut: 9 Ru–O and 9 Ru–Ru. It had none of its 3 ligands, and took 3 from other atoms.", "r²SCAN+rVV10": 10.76, "RPBE": 7.72, "rev-vdW-DF2": 9.75}, {"member": "5.3 per nm², or 1/3 for each (1×1) cell of the unreconstructed face", "note": "Bonds cut: 9 Ru–Ru and 8 Ru–O. It had 1 of its 3 ligands, and took 2 from other atoms.", "r²SCAN+rVV10": 9.84, "RPBE": 6.88, "rev-vdW-DF2": 8.92}, {"member": "7.9 per nm², or 1/2 for each (1×1) cell of the unreconstructed face", "note": "Bonds cut: 8 Ru–O and 9 Ru–Ru. It had 1 of its 3 ligands, and took 2 from other atoms.", "r²SCAN+rVV10": 9.12, "RPBE": 6.14, "rev-vdW-DF2": 8.24}, {"member": "11.9 per nm², or 3/4 for each (1×1) cell of the unreconstructed face", "note": "Bonds cut: 9 Ru–Ru and 7 Ru–O. It had 2 of its 3 ligands, and took 1 from other atoms. With the rest in its lowest known form it would be 7.28 eV in r²SCAN+rVV10.", "r²SCAN+rVV10": 7.88, "RPBE": 4.68, "rev-vdW-DF2": 6.91}, {"member": "15.9 per nm², or 1 for each (1×1) cell of the unreconstructed face", "note": "Bonds cut: 6 Ru–O and 9 Ru–Ru. It had 3 of its 3 ligands already. With the rest in its lowest known form it would be 6.26 eV in r²SCAN+rVV10.", "r²SCAN+rVV10": 6.38, "RPBE": 2.89, "rev-vdW-DF2": 5.25}, {"member": "23.8 per nm², or 3/2 for each (1×1) cell of the unreconstructed face", "note": "Bonds cut: 5 Ru–O and 1 Ru–Ru. It had 3 of its 3 ligands already. Its own record lists a doubt.", "r²SCAN+rVV10": 3.91, "RPBE": 1.52, "rev-vdW-DF2": 3.3}], "agreement": {"margin": 0.03, "all methods": {"on_each_member's_sign": {"agree": 6, "disagree": 0}, "on_each_pair's_order": {"agree": 15, "disagree": 0}}, "RPBE against r²SCAN+rVV10": {"on_each_member's_sign": {"agree": 6, "disagree": 0}, "on_each_pair's_order": {"agree": 15, "disagree": 0}, "mean_difference": -3.01, "mean_absolute_difference_as_percent_of_the_mean_size": 37.7, "mean_absolute_difference_in_changes_between_members_as_percent_of_their_mean_size": 13.7}, "rev-vdW-DF2 against r²SCAN+rVV10": {"on_each_member's_sign": {"agree": 6, "disagree": 0}, "on_each_pair's_order": {"agree": 15, "disagree": 0}, "mean_difference": -0.92, "mean_absolute_difference_as_percent_of_the_mean_size": 11.5, "mean_absolute_difference_in_changes_between_members_as_percent_of_their_mean_size": 6.6}}}, {"quantity": "the energy to take off RuO₄(g), in eV", "methods_and_checks": ["r²SCAN+rVV10. Each value is one local removal from the lowest structure that a search found, with ligands from within 5 Å. What stays behind was only relaxed, so a value is an upper bound, and can jump by several eV between members with the atom that was within reach and how well its hole heals. All the methods share those structures, so their agreement doesn't make such a jump a trend in etching. None has been checked against a measurement. RPBE and rev-vdW-DF2 are single points on the r²SCAN+rVV10 structures and lattice, and of those only rev-vdW-DF2 has dispersion. The cell keeps the untreated lattice, so a modified layer can be strained. Energies have no zero-point, thermal or spin–orbit terms, and none is a barrier."], "members": [{"member": "5.3 per nm², or 1/3 for each (1×1) cell of the unreconstructed face", "note": "Bonds cut: 9 Ru–Ru and 11 Ru–O. It had 1 of its 4 ligands, and took 3 from other atoms.", "r²SCAN+rVV10": 11.3, "RPBE": 7.78, "rev-vdW-DF2": 10.16}, {"member": "7.9 per nm², or 1/2 for each (1×1) cell of the unreconstructed face", "note": "Bonds cut: 11 Ru–O and 9 Ru–Ru. It had 1 of its 4 ligands, and took 3 from other atoms.", "r²SCAN+rVV10": 10.18, "RPBE": 6.68, "rev-vdW-DF2": 9.12}, {"member": "11.9 per nm², or 3/4 for each (1×1) cell of the unreconstructed face", "note": "Bonds cut: 10 Ru–O and 9 Ru–Ru. It had 2 of its 4 ligands, and took 2 from other atoms.", "r²SCAN+rVV10": 8.62, "RPBE": 4.91, "rev-vdW-DF2": 7.47}, {"member": "15.9 per nm², or 1 for each (1×1) cell of the unreconstructed face", "note": "Bonds cut: 9 Ru–Ru and 9 Ru–O. It had 3 of its 4 ligands, and took 1 from other atoms.", "r²SCAN+rVV10": 6.88, "RPBE": 2.82, "rev-vdW-DF2": 5.54}, {"member": "23.8 per nm², or 3/2 for each (1×1) cell of the unreconstructed face", "note": "Bonds cut: 1 Ru–Ru and 7 Ru–O. It had 4 of its 4 ligands, but by the net change it left 1 of those behind, and took 1 from other atoms. Its own record lists a doubt.", "r²SCAN+rVV10": 2.66, "RPBE": -0.03, "rev-vdW-DF2": 1.84}], "agreement": {"margin": 0.03, "all methods": {"on_each_member's_sign": {"agree": 4, "disagree": 0, "too_close_to_tell": 1}, "on_each_pair's_order": {"agree": 10, "disagree": 0}}, "RPBE against r²SCAN+rVV10": {"on_each_member's_sign": {"agree": 4, "disagree": 0, "too_close_to_tell": 1}, "on_each_pair's_order": {"agree": 10, "disagree": 0}, "mean_difference": -3.5, "mean_absolute_difference_as_percent_of_the_mean_size": 44.1, "mean_absolute_difference_in_changes_between_members_as_percent_of_their_mean_size": 14.3}, "rev-vdW-DF2 against r²SCAN+rVV10": {"on_each_member's_sign": {"agree": 5, "disagree": 0}, "on_each_pair's_order": {"agree": 10, "disagree": 0}, "mean_difference": -1.1, "mean_absolute_difference_as_percent_of_the_mean_size": 13.9, "mean_absolute_difference_in_changes_between_members_as_percent_of_their_mean_size": 5.5}}}]}